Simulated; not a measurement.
{"material": "amorphous Si₆₃Sr₃₇ oxide", "family": "silicate glasses and oxynitrides", "design": {"base": "Si", "second": "Sr", "second_percent": 37, "third": null, "third_percent": 0, "fourth": null, "fourth_percent": 0, "nitrogen": 0}, "nominal_atomic_percent": {"O": 61.98, "Si": 23.95, "Sr": 14.07}, "method": "One cell of this glass, which learned potentials quenched from the melt and DFT then relaxed. One cell's values scatter about the glass's. Springs kept the hot anions from pairing. So fast a quench leaves more disorder than a real glass has, and the composition may really crystallise or unmix. VASP then calculated the cells in r²SCAN+rVV10 at one k-point, without spin. A cell counts as relaxed if no force is over 0.15 eV/Å. A learned potential proposes how the ions follow a strain or a field, and directions in which it slides are pinned. That can leave one cell's modulus a fifth too high. The moduli are Voigt's averages, an upper bound. Neighbours are counted within 1.32 times the cation's usual distance to its three nearest anions, and their means are over the cations. The mean bond length averages each kind of bond's median. The formation energy is from the elements' crystals and molecules, whose runs had their own cutoff and k-meshes, with no correction. The electrons' responses are plain r²SCAN's. The spectrum is of independent electrons on a finer mesh, with the empty bands raised by HSE06's shift. Tauc's line is fitted where α is 30,000 to 200,000 per cm, and no gap is given where it ends well below the cells' lowest transitions. The index is at 633 nm, from ε∞ in a finite field, with that spectrum's dispersion.", "check_against_measurements": {"summary": "Against measurements on dense films and bulk glasses of oxides and oxynitrides, this method's mean error, and its root-mean-square error in a change, were: density 1% low and 5% (45 cases); Young's modulus 18% low and 21% (29 cases); index 1% high and 3% (34 cases); dielectric constant κ 3% low and 37% (76 cases); Tauc gap 13% low and 23% (31 cases, and 1 with no value). Over amorphous materials of all sorts, they were 1% high and 2% for 50 bond lengths, and 1% high and 13% for 53 coordination numbers. No formation energy or thermal conductivity was compared.", "properties": {"density": {"bar": "met", "least_change_taken_as_resolved": "12%"}, "Young's modulus": {"bar": "missed, with an error in a change of 21% (23% among films), against a bar of 11% and 64% for predicting no change", "least_change_taken_as_resolved": "26%"}, "refractive index": {"bar": "missed, with an error in a change of 4.1% among films, against a bar of 3.5% and 19% for predicting no change", "least_change_taken_as_resolved": "7%"}, "dielectric constant κ": {"bar": "missed, with an error in a change of 37% (45% among films), against a bar of 15% and 90% for predicting no change", "least_change_taken_as_resolved": "57%"}, "Tauc gap": {"bar": "missed, with an error in a change of 23%, against a bar of 9% and 39% for predicting no change", "least_change_taken_as_resolved": "26%"}, "mean bond length": {"bar": "missed, with an error in a change of 2.7% among films, against a bar of 2% and 22% for predicting no change", "least_change_taken_as_resolved": "4%"}, "mean coordination number": {"bar": "missed, with an error in a change of 13% (15% among films), against a bar of 10% and 69% for predicting no change", "least_change_taken_as_resolved": "17%"}}}, "atoms_in_the_cell": {"O": 62, "Si": 24, "Sr": 14}, "density_g_per_cm3": 3.263, "youngs_modulus_gpa": 55.998, "mean_coordination": 4.842, "mean_bond_length_angstrom": 2.082, "formation_energy_ev_per_atom": -3.128, "static_dielectric_constant": 7.614, "refractive_index": 1.599, "tauc_gap_ev": 5.903, "bulk_modulus_gpa": 46.488, "shear_modulus_gpa": 21.55, "electronic_dielectric_constant": 2.518, "hse06_gap_between_levels_at_gamma_ev": 4.734, "failures": [], "structure_from_the_learned_potential": {"cubic_cell_side_angstrom": 11.417, "positions_angstrom": {"O": [[8.392, 8.627, 9.726], [2.663, 9.832, 1.028], [1.652, 6.743, 7.321], [9.674, 9.611, 1.181], [1.097, 6.709, 1.241], [6.104, 5.971, 0.576], [10.977, 0.305, 6.022], [6.109, 4.437, 2.78], [1.305, 6.587, 9.988], [8.603, 0.321, 2.573], [7.928, 3.956, 0.842], [3.015, 7.362, 4.502], [1.404, 2.943, 9.758], [11.071, 0.922, 9.159], [11.139, 8.064, 8.445], [4.656, 9.449, 10.701], [1.067, 9.675, 5.44], [3.686, 3.77, 3.221], [3.329, 4.634, 9.029], [1.341, 1.989, 4.859], [8.72, 4.405, 6.578], [3.991, 2.319, 6.953], [2.297, 0.802, 2.165], [11.185, 4.432, 1.393], [9.066, 2.251, 8.052], [6.568, 9.669, 8.068], [6.258, 9.859, 1.393], [4.384, 9.678, 4.075], [3.908, 2.78, 10.819], [10.802, 10.534, 3.575], [2.11, 0.834, 8.202], [8.847, 11.069, 8.768], [2.125, 9.197, 9.907], [4.512, 0.853, 9.076], [7.942, 6.192, 2.393], [10.545, 6.592, 2.89], [7.869, 4.549, 9.008], [9.023, 1.73, 10.584], [2.613, 0.534, 10.937], [5.156, 0.562, 0.177], [11.249, 5.063, 5.529], [2.491, 4.803, 0.113], [9.9, 9.253, 5.669], [0.358, 11.218, 0.575], [10.988, 5.393, 8.557], [5.542, 7.265, 4.017], [6.621, 2.872, 7.365], [8.772, 7.085, 4.773], [6.965, 10.706, 10.454], [8.477, 9.322, 3.41], [6.761, 7.08, 7.408], [10.189, 2.625, 5.271], [5.649, 3.125, 4.972], [4.763, 8.399, 6.361], [7.236, 9.074, 5.671], [5.629, 1.757, 2.776], [4.891, 4.785, 6.801], [0.484, 2.545, 7.278], [3.297, 7.384, 0.115], [9.983, 6.524, 0.237], [3.801, 11.111, 6.647], [9.044, 4.639, 4.103]], "Si": [[9.502, 10.427, 2.526], [5.71, 10.43, 0.034], [2.017, 6.376, 11.36], [6.292, 8.54, 6.933], [9.124, 6.112, 3.476], [3.124, 9.024, 11.114], [3.67, 0.864, 7.677], [7.022, 5.049, 1.52], [4.393, 8.2, 4.681], [7.704, 9.975, 9.217], [4.026, 1.172, 10.599], [5.263, 3.255, 6.55], [11.004, 6.018, 1.356], [9.925, 4.2, 5.438], [8.589, 8.718, 4.881], [2.764, 3.794, 10.232], [5.167, 3.152, 3.363], [1.886, 11.33, 0.893], [0.082, 1.838, 5.814], [0.545, 6.678, 8.53], [9.427, 1.125, 9.191], [0.913, 1.798, 8.677], [8.068, 3.498, 7.814], [11.054, 10.341, 5.176]], "Sr": [[5.568, 5.565, 9.199], [0.72, 7.262, 4.99], [2.216, 4.469, 6.806], [11.007, 9.546, 10.519], [7.932, 8.079, 0.719], [7.48, 1.608, 0.954], [6.605, 5.611, 5.251], [6.36, 10.916, 3.522], [4.145, 6.179, 2.35], [9.061, 6.791, 8.245], [2.684, 11.293, 4.346], [9.864, 4.114, 10.673], [2.434, 9.181, 7.539], [1.448, 2.97, 2.568]]}}, "structure_relaxed_by_dft": {"cubic_cell_side_angstrom": 11.375, "positions_angstrom": {"O": [[8.332, 8.59, 9.719], [2.592, 9.806, 1.046], [1.647, 6.739, 7.247], [9.663, 9.546, 1.203], [1.049, 6.747, 1.198], [6.059, 5.947, 0.521], [10.938, 0.289, 6.04], [6.038, 4.402, 2.718], [1.307, 6.576, 9.913], [8.613, 0.347, 2.587], [7.896, 3.943, 0.81], [3.024, 7.303, 4.429], [1.392, 2.909, 9.756], [11.037, 0.88, 9.121], [11.063, 8.016, 8.398], [4.64, 9.436, 10.729], [1.127, 9.653, 5.408], [3.608, 3.761, 3.196], [3.29, 4.634, 8.997], [1.358, 1.961, 4.857], [8.726, 4.393, 6.549], [3.974, 2.323, 6.943], [2.251, 0.84, 2.138], [11.12, 4.452, 1.364], [9.064, 2.228, 8.014], [6.495, 9.632, 8.065], [6.263, 9.874, 1.456], [4.404, 9.635, 4.062], [3.898, 2.796, 10.797], [10.795, 10.504, 3.575], [2.124, 0.812, 8.178], [8.79, 11.013, 8.713], [2.122, 9.175, 9.866], [4.531, 0.878, 9.06], [7.877, 6.16, 2.369], [10.465, 6.608, 2.83], [7.834, 4.5, 8.978], [8.975, 1.693, 10.547], [2.614, 0.525, 10.887], [5.143, 0.594, 0.215], [11.248, 5.024, 5.429], [2.454, 4.803, 0.125], [9.915, 9.186, 5.652], [0.315, 11.225, 0.528], [10.981, 5.326, 8.485], [5.554, 7.213, 3.983], [6.631, 2.826, 7.284], [8.735, 7.042, 4.752], [6.938, 10.677, 10.449], [8.462, 9.31, 3.428], [6.761, 7.041, 7.394], [10.161, 2.594, 5.237], [5.574, 3.16, 4.941], [4.748, 8.331, 6.328], [7.232, 9.048, 5.683], [5.545, 1.715, 2.801], [4.903, 4.782, 6.826], [0.493, 2.533, 7.268], [3.279, 7.369, 0.123], [9.91, 6.523, 0.157], [3.853, 11.06, 6.632], [9.007, 4.602, 4.057]], "Si": [[9.494, 10.398, 2.531], [5.697, 10.421, 0.094], [1.99, 6.376, 11.298], [6.268, 8.495, 6.922], [9.07, 6.085, 3.44], [3.099, 9.008, 11.097], [3.686, 0.859, 7.66], [6.97, 5.026, 1.481], [4.4, 8.146, 4.643], [7.648, 9.938, 9.198], [4.024, 1.187, 10.58], [5.248, 3.252, 6.532], [10.923, 6.039, 1.3], [9.904, 4.177, 5.387], [8.58, 8.675, 4.885], [2.737, 3.792, 10.207], [5.092, 3.138, 3.337], [1.838, 11.316, 0.876], [0.094, 1.818, 5.81], [0.542, 6.644, 8.454], [9.397, 1.093, 9.154], [0.921, 1.768, 8.659], [8.06, 3.47, 7.768], [11.056, 10.297, 5.172]], "Sr": [[5.55, 5.54, 9.21], [0.735, 7.25, 4.909], [2.225, 4.47, 6.758], [10.958, 9.466, 10.49], [7.877, 8.074, 0.738], [7.455, 1.605, 0.984], [6.6, 5.574, 5.24], [6.387, 10.902, 3.613], [4.098, 6.133, 2.334], [9.004, 6.721, 8.338], [2.745, 11.288, 4.287], [9.831, 4.049, 10.627], [2.447, 9.149, 7.498], [1.357, 2.964, 2.584]]}}, "run_times": ["melt and quench on the learned potential PET-MAD-S 1.6 (with VASP's single points, to correct its pressure), 6 runs (100 atoms): 5,838 to 7,046 s each on 4 vCPUs (AMD EPYC).", "r²SCAN+rVV10 relaxation in VASP, 6 runs (100 atoms): 543 to 1,785 s each on 16 vCPUs (AMD EPYC, Intel Xeon).", "r²SCAN response to a field in VASP, 4 runs (100 atoms): 1,488 to 2,584 s each on 16 vCPUs (AMD EPYC).", "r²SCAN+rVV10 force constants in VASP, 4 runs (100 atoms): 424 to 772 s each on 16 vCPUs (AMD EPYC, Intel Xeon).", "r²SCAN+rVV10 elastic constants in VASP, 6 runs (100 atoms): 705 to 1,456 s each on 16 vCPUs (AMD EPYC, Intel Xeon).", "HSE06 levels in VASP, 4 runs (100 atoms): 185 to 322 s each on 16 vCPUs (AMD EPYC, Intel Xeon).", "r²SCAN optical spectrum in VASP, 4 runs (100 atoms): 550 to 1,134 s each on 16 vCPUs (AMD EPYC).", "r²SCAN response to a field in VASP (again, by damped steps, as the Born charges had missed their sum rule) (100 atoms): 1,092 s on 16 vCPUs (Intel Xeon)."]}